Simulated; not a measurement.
{"formula": "SrCaSn", "space_group": "Pnma", "property": "effective masses", "method": {"name": "r²SCAN without spin–orbit coupling or phonons, as the bare bands' conductivity masses, averaged over each edge's carriers at 300 K", "program": "The DFT code and BoltzTraP2 26.3.1", "known_error": "In our tests against HSE06 with spin–orbit coupling, r²SCAN's mean masses were 8% off for the electrons of 12 semiconductors and 13% off for the holes of nine, which were mostly too light."}, "notes": ["A carrier's mass is the harmonic mean over directions.", "The distance to the next band is the least at one k-point, among the states within 0.1 eV of the edge.", "Spin–orbit coupling on its heavy atoms can change the masses markedly."], "structure": {"cell": {"a": 8.455, "b": 5.17, "c": 9.609}, "sites": [["Sr", "4c", 0.0211, 0.25, 0.1821], ["Ca", "4c", 0.1488, 0.25, 0.5714], ["Sn", "4c", 0.2652, 0.25, 0.8916]], "relaxed_in": "r²SCAN", "starting_structure": "a measured one from the Crystallography Open Database"}, "values": {"electron_mass_mₑ": 0.26, "electron_masses_by_direction_mₑ": {"along b": 0.12, "along c": 0.63, "along a": 0.8}, "electron_density_of_states_mass_mₑ": 0.39, "effective_density_of_conduction_states_at_300_K_per_cm3": 6e+18, "conduction_bottom_at": "Γ", "distance_to_the_next_conduction_band_eV": 0.61, "hole_mass_mₑ": 0.57, "hole_masses_by_direction_mₑ": {"along a": 0.24, "along b": 1.7, "along c": 2.2}, "hole_density_of_states_mass_mₑ": 1.1, "effective_density_of_valence_states_at_300_K_per_cm3": 2.8e+19, "valence_top_at": "Γ", "distance_to_the_next_valence_band_eV": 0.14}, "ground_state": {"method": "r²SCAN", "program": "dft", "energy_above_hull_meV_per_atom": 0, "magnetic_order": "none"}, "notes_on_the_results": {"notes": ["The remaining notes are on the crystal's structure and ground state.", "At its size, the gap in r²SCAN is typically 20 to 40% too narrow, by our tests, and can be under half the real one."]}, "run_times": {"this_property": ["r²SCAN single point with band energies, 6 runs (12 atoms, 60 k-points): from 9 s (bands at 36 k-points) to 20 s (bands at 320 k-points) on 16 vCPUs (AMD EPYC), summing to 94 s.", "BoltzTraP2, band interpolation and Boltzmann transport (12 atoms, 10 bands, 692 irreducible k-points): 13 s on 4 vCPUs (Intel Xeon).", "Together these used 26 vCPU-minutes."]}}